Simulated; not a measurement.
{"material": "amorphous In₀.₇Er₀.₃O₁.₅ on GaN", "family": "amorphous insulators on GaN and silicon carbide", "design": {"channel": "GaN", "host": "In", "guest": "Er", "share": 0.3, "nitrogen": 0}, "what": "one cell of amorphous In₀.₇Er₀.₃O₁.₅", "formula": "Er13In31O66", "method": "Quenched from the melt with the learned potential PET-MAD, which also gave the vibrations, and relaxed with its cell in r²SCAN (our DFT code). The gap with vibrations is from one snapshot, so its difference from the gap at rest is noisy. A gap is at Γ. It passes over one filled level for every 20 anions, and up to as many empty ones that are spread over fewer than ten atoms. The optical permittivity is from r²SCAN in VASP.", "check_against_measurements": {"summary": "Barriers for holes were compared with 18 photoemission values from three groups, mostly of simple oxides on GaN. A change of insulator within one group's values was 0.63 eV off, against 1.03 eV for predicting no change, but among the metal oxides alone it was hardly better than predicting no change. Barriers for electrons failed the same check (1.6 eV off, no better than no change), and oxynitrides, the interface's own dipole and the other properties are unchecked.", "properties": {"barrier for holes": {"bar": "missed, with an error in a change of 0.63 eV, where 0.5 was allowed and predicting no change gives 1.03", "least_change_taken_as_resolved": "0.65 eV"}}, "failed": {"barrier for electrons": "an error in a change of 1.63 eV, against a bar of 0.50 and 1.60 for predicting no change"}}, "known_limit": "Against 12 measured cases on GaN and SiC, ten of this method's conduction edges were within about 0.8 eV, as often high as low. MgO's was about 3 eV too low, and that of an oxide of Al and Ti 1.5 eV too high. So a change in the barrier for electrons between insulators was no better than predicting none. Where our DFT code holds a lanthanide's 4f shell in the core, it uses pslibrary's PAW files with an added f projector. That projector was set by agreement with VASP, so a repeat in VASP isn't wholly independent.", "caveats": ["The learned potential treated Er as Y. DFT has Er with its 4f shell in the core, so the edges leave out any 4f levels.", "By our own rule, a cell is partly crystallised if its cations' strongest Bragg peak is over half a perfect crystal's. Glassy ones have 0.15 to 0.4 of it, and some lie between.", "The hybrid's gaps of these glasses can miss those of real films by about 2 eV either way. Silica's is 9.9 eV against a measured 8.9 (Afanas'ev and Stesmans, 2000), and MgO's barriers on GaN are 2.3 eV for holes and 0.1 for electrons, against a measured 1.2 and 2.8 (Supardan and colleagues, 2019)."], "quench_ps": 13.8, "partly_crystallised": false, "density_g_cm3": 7.01, "optical_permittivity_zz": 3.922, "gap_ev": {"r2scan": 1.921, "hse06": 2.873, "dielectric_dependent_pbe0": 3.642, "dielectric_dependent_pbe0_with_vibrations": 3.408}, "cations": {"Er": {"anions_around": 6.077, "median_bond_angstrom": 2.249}, "In": {"anions_around": 5.323, "median_bond_angstrom": 2.15}}, "largest_force_left_ev_angstrom": 0.037, "structure_from_learned_potential": {"lattice_angstrom": [[11.781, 0.0, 0.0], [0.0, 11.781, 0.0], [0.0, 0.0, 11.781]], "sites_fractional": [["O", 0.675, 0.1121, 0.9941], ["Er", 0.9683, 0.7111, 0.7951], ["O", 0.045, 0.1946, 0.091], ["O", 0.1764, 0.9876, 0.1817], ["Er", 0.6809, 0.379, 0.142], ["O", 0.5746, 0.2342, 0.1909], ["Er", 0.6548, 0.2526, 0.8583], ["O", 0.3071, 0.3062, 0.0159], ["O", 0.8503, 0.6868, 0.1966], ["In", 0.8882, 0.4754, 0.0003], ["O", 0.8269, 0.8591, 0.7684], ["In", 0.6975, 0.631, 0.8954], ["O", 0.9366, 0.4981, 0.4685], ["In", 0.3589, 0.0007, 0.2321], ["O", 0.3161, 0.8329, 0.2811], ["O", 0.5317, 0.8878, 0.8398], ["O", 0.0438, 0.8457, 0.9249], ["In", 0.4922, 0.7656, 0.966], ["Er", 0.6509, 0.0649, 0.1818], ["O", 0.4515, 0.0395, 0.0872], ["O", 0.8291, 0.1272, 0.1913], ["Er", 0.0074, 0.0838, 0.2467], ["Er", 0.92, 0.8077, 0.0665], ["O", 0.2753, 0.6203, 0.3599], ["In", 0.8455, 0.8215, 0.3401], ["O", 0.8671, 0.4136, 0.1803], ["O", 0.1646, 0.5102, 0.5616], ["O", 0.3392, 0.8437, 0.9796], ["Er", 0.9754, 0.2583, 0.7238], ["In", 0.9735, 0.9821, 0.8241], ["O", 0.6805, 0.7811, 0.9931], ["O", 0.18, 0.2945, 0.7908], ["In", 0.3129, 0.4813, 0.4607], ["O", 0.6435, 0.1626, 0.5191], ["O", 0.5471, 0.3619, 0.9953], ["In", 0.3807, 0.9986, 0.8804], ["O", 0.9913, 0.715, 0.3653], ["In", 0.8533, 0.4941, 0.6402], ["O", 0.2157, 0.0459, 0.9295], ["In", 0.6775, 0.6795, 0.1632], ["O", 0.1693, 0.7926, 0.5101], ["In", 0.472, 0.5556, 0.6967], ["In", 0.5938, 0.8566, 0.4002], ["O", 0.3031, 0.5687, 0.0995], ["O", 0.6922, 0.8541, 0.2434], ["O", 0.6433, 0.9084, 0.5849], ["O", 0.905, 0.6466, 0.9577], ["In", 0.379, 0.6747, 0.2229], ["In", 0.0325, 0.3441, 0.1825], ["O", 0.0664, 0.4969, 0.2724], ["O", 0.5138, 0.6101, 0.8699], ["O", 0.9253, 0.6802, 0.6132], ["O", 0.2385, 0.3432, 0.4003], ["In", 0.7575, 0.0476, 0.6028], ["In", 0.8857, 0.5492, 0.302], ["O", 0.0671, 0.2621, 0.5689], ["O", 0.6828, 0.5304, 0.2781], ["O", 0.5375, 0.3535, 0.7303], ["O", 0.3369, 0.922, 0.7237], ["O", 0.1071, 0.7518, 0.131], ["O", 0.8524, 0.937, 0.4816], ["O", 0.5383, 0.0073, 0.3235], ["In", 0.0598, 0.6456, 0.5088], ["In", 0.1797, 0.8967, 0.0274], ["O", 0.0627, 0.4466, 0.0313], ["O", 0.3363, 0.1097, 0.363], ["In", 0.1623, 0.2127, 0.9531], ["In", 0.1627, 0.4773, 0.7438], ["In", 0.6499, 0.3157, 0.5988], ["O", 0.4694, 0.4837, 0.5292], ["O", 0.9576, 0.9054, 0.2284], ["O", 0.7297, 0.7294, 0.4467], ["O", 0.362, 0.697, 0.633], ["O", 0.9862, 0.4541, 0.754], ["O", 0.9287, 0.0747, 0.6627], ["Er", 0.4721, 0.0859, 0.4841], ["In", 0.0675, 0.3849, 0.4423], ["In", 0.4563, 0.2133, 0.0514], ["In", 0.3412, 0.7595, 0.4589], ["O", 0.5101, 0.6644, 0.1106], ["O", 0.3516, 0.1874, 0.5924], ["O", 0.0445, 0.2457, 0.3299], ["In", 0.2205, 0.7945, 0.6986], ["O", 0.8671, 0.9751, 0.979], ["O", 0.7829, 0.6178, 0.7513], ["O", 0.0978, 0.0129, 0.4118], ["O", 0.4382, 0.8997, 0.5039], ["O", 0.5885, 0.6836, 0.6323], ["In", 0.1322, 0.5798, 0.1266], ["Er", 0.3999, 0.4715, 0.9715], ["Er", 0.1242, 0.8403, 0.3057], ["In", 0.7585, 0.7638, 0.6247], ["O", 0.7138, 0.5347, 0.0377], ["O", 0.4953, 0.7058, 0.3657], ["O", 0.7933, 0.3207, 0.7095], ["O", 0.8002, 0.318, 0.9763], ["O", 0.3397, 0.4613, 0.7854], ["O", 0.7156, 0.4612, 0.5356], ["Er", 0.6133, 0.5808, 0.4466], ["Er", 0.203, 0.1745, 0.468], ["O", 0.1445, 0.6528, 0.7722], ["O", 0.9915, 0.1533, 0.878], ["Er", 0.7026, 0.958, 0.8823], ["In", 0.8686, 0.1538, 0.0186], ["In", 0.3652, 0.2739, 0.745], ["In", 0.49, 0.8378, 0.6677], ["O", 0.4501, 0.1652, 0.8645], ["In", 0.0121, 0.9564, 0.5527], ["O", 0.6986, 0.0983, 0.762], ["O", 0.0626, 0.881, 0.7019]]}, "structure_after_r2scan": {"lattice_angstrom": [[11.824, -0.078, -0.154], [-0.078, 11.575, 0.014], [-0.154, 0.014, 11.753]], "sites_fractional": [["O", 0.6696, 0.1002, 0.9972], ["Er", 0.9743, 0.7092, 0.8087], ["O", 0.042, 0.1893, 0.0944], ["O", 0.175, 0.9952, 0.1901], ["Er", 0.682, 0.3857, 0.1315], ["O", 0.5815, 0.2343, 0.1864], ["Er", 0.6423, 0.244, 0.8658], ["O", 0.3056, 0.3095, 0.0189], ["O", 0.8433, 0.6933, 0.1984], ["In", 0.8799, 0.4765, 0.9736], ["O", 0.8293, 0.8456, 0.779], ["In", 0.6796, 0.6382, 0.8684], ["O", 0.9423, 0.4971, 0.4609], ["In", 0.3583, 0.0033, 0.2364], ["O", 0.3128, 0.8335, 0.2874], ["O", 0.5264, 0.8988, 0.8474], ["O", 0.0451, 0.8484, 0.9282], ["In", 0.4791, 0.7693, 0.9646], ["Er", 0.6546, 0.0645, 0.1823], ["O", 0.4376, 0.0357, 0.0838], ["O", 0.8299, 0.1203, 0.1936], ["Er", 0.0096, 0.0882, 0.2497], ["Er", 0.9318, 0.8114, 0.0763], ["O", 0.2735, 0.6145, 0.3604], ["In", 0.8401, 0.8217, 0.3398], ["O", 0.8659, 0.4275, 0.1704], ["O", 0.1685, 0.5043, 0.5596], ["O", 0.3204, 0.8382, 0.9536], ["Er", 0.9799, 0.2521, 0.7193], ["In", 0.9732, 0.9814, 0.8283], ["O", 0.6753, 0.7799, 0.9841], ["O", 0.1837, 0.2881, 0.7861], ["In", 0.3117, 0.4727, 0.4573], ["O", 0.643, 0.1703, 0.5171], ["O", 0.5431, 0.3646, 0.9945], ["In", 0.3743, 0.0043, 0.8806], ["O", 0.9906, 0.7184, 0.3748], ["In", 0.8536, 0.4932, 0.6463], ["O", 0.2127, 0.0566, 0.9313], ["In", 0.6739, 0.6784, 0.1461], ["O", 0.174, 0.7869, 0.5176], ["In", 0.4789, 0.5525, 0.697], ["In", 0.5858, 0.8527, 0.3896], ["O", 0.2941, 0.5787, 0.0781], ["O", 0.6902, 0.8615, 0.2412], ["O", 0.6423, 0.9171, 0.588], ["O", 0.9658, 0.6404, 0.9874], ["In", 0.3627, 0.6727, 0.2192], ["In", 0.0278, 0.35, 0.1732], ["O", 0.0807, 0.511, 0.2375], ["O", 0.498, 0.609, 0.8756], ["O", 0.9151, 0.672, 0.6262], ["O", 0.2296, 0.332, 0.4032], ["In", 0.7535, 0.0607, 0.6094], ["In", 0.9192, 0.5596, 0.2891], ["O", 0.0696, 0.2327, 0.5674], ["O", 0.6493, 0.5242, 0.2538], ["O", 0.5446, 0.3606, 0.7336], ["O", 0.3387, 0.935, 0.7155], ["O", 0.113, 0.7627, 0.1371], ["O", 0.8519, 0.9182, 0.4969], ["O", 0.5375, 0.0119, 0.3223], ["In", 0.0558, 0.644, 0.5233], ["In", 0.182, 0.9071, 0.0329], ["O", 0.0581, 0.4195, 0.0033], ["O", 0.3417, 0.1109, 0.3698], ["In", 0.1527, 0.2263, 0.9561], ["In", 0.1696, 0.4735, 0.7407], ["In", 0.6484, 0.3251, 0.5988], ["O", 0.4718, 0.4873, 0.5252], ["O", 0.9598, 0.9067, 0.2362], ["O", 0.7164, 0.7261, 0.4451], ["O", 0.3786, 0.7004, 0.6416], ["O", 0.0001, 0.4401, 0.7306], ["O", 0.9222, 0.0701, 0.6662], ["Er", 0.4789, 0.0815, 0.4865], ["In", 0.0616, 0.3697, 0.4548], ["In", 0.4519, 0.2148, 0.0575], ["In", 0.3421, 0.7525, 0.4635], ["O", 0.5, 0.6914, 0.1193], ["O", 0.3645, 0.187, 0.594], ["O", 0.0206, 0.2566, 0.325], ["In", 0.2263, 0.7996, 0.7041], ["O", 0.8682, 0.9711, 0.9834], ["O", 0.8271, 0.5666, 0.8134], ["O", 0.0997, 0.0139, 0.4159], ["O", 0.4421, 0.8965, 0.5044], ["O", 0.6201, 0.6909, 0.6959], ["In", 0.1185, 0.5872, 0.0781], ["Er", 0.3959, 0.4717, 0.9689], ["Er", 0.125, 0.8419, 0.3106], ["In", 0.7678, 0.7818, 0.6137], ["O", 0.7135, 0.5439, 0.0206], ["O", 0.4887, 0.6996, 0.369], ["O", 0.8038, 0.3115, 0.6884], ["O", 0.7893, 0.3124, 0.973], ["O", 0.3434, 0.4576, 0.7828], ["O", 0.7071, 0.4829, 0.5481], ["Er", 0.6107, 0.5699, 0.4205], ["Er", 0.2166, 0.1659, 0.4798], ["O", 0.143, 0.6527, 0.7639], ["O", 0.9859, 0.157, 0.8783], ["Er", 0.7041, 0.9509, 0.8876], ["In", 0.8667, 0.1526, 0.0207], ["In", 0.3655, 0.2727, 0.7477], ["In", 0.4965, 0.8458, 0.6752], ["O", 0.4537, 0.1698, 0.8676], ["In", 0.0136, 0.9635, 0.5562], ["O", 0.6949, 0.0959, 0.7694], ["O", 0.0643, 0.8817, 0.7044]]}, "run_times": ["r²SCAN and HSE06 on the channel's crystal in our DFT code (4 atoms): 11 s on 16 vCPUs (Intel Xeon).", "melt, quench and vibrations of the glass with PET-MAD, 6 runs (110 atoms): 1,863 to 2,086 s each on 4 vCPUs (AMD EPYC).", "r²SCAN relaxation of the glass in our DFT code, 6 runs (110 atoms): 272 to 1,212 s each on 16 vCPUs (Intel Xeon).", "levels of the glass in our DFT code, once with HSE06 and twice with dielectric-dependent PBE0, 6 runs (110 atoms): 610 to 817 s each on 16 vCPUs (Intel Xeon).", "melt and quench of the insulator on the channel with PET-MAD, 10 runs (292 atoms): 490 to 2,083 s each on 16 vCPUs (AMD EPYC, Intel Xeon).", "r²SCAN relaxation of the stack in our DFT code, 10 runs (382 atoms): 544 to 1,823 s each on 16 vCPUs (Intel Xeon)."]}